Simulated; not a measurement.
{"formula": "Li6Sr3Ta2O11", "space_group": "Pmma", "property": "band gap", "method": {"name": "HSE06, without phonons or spin–orbit coupling, but for the values that name the coupling", "program": "dft"}, "notes": ["The change that spin–orbit coupling makes to the gap is from HSE06 made self-consistent with it.", "Coordinates of k are in the reciprocal axes of the conventional cell."], "structure": {"cell": {"a": 10.566, "b": 8.329, "c": 5.816}, "sites": [["Li", "4g", 0, 0.3561, 0], ["Li", "4k", 0.25, 0.1457, 0.15], ["Li", "4k", 0.25, 0.315, 0.7813], ["Sr", "2e", 0.25, 0, 0.6166], ["Sr", "4h", 0, 0.2633, 0.5], ["Ta", "2a", 0, 0, 0], ["Ta", "2f", 0.25, 0.5, 0.2616], ["O", "2f", 0.25, 0.5, 0.9414], ["O", "4i", 0.1071, 0, 0.2813], ["O", "4j", 0.061, 0.5, 0.2511], ["O", "4k", 0.25, 0.3014, 0.4297], ["O", "8l", 0.1105, 0.1739, 0.8684]], "relaxed_in": "r²SCAN", "starting_structure": "a measured one from the Crystallography Open Database"}, "values": {"band_gap_eV": 5.81, "gap_type": "indirect", "valence_top_at": "Γ", "conduction_bottom_at": "zone-boundary point k = (0, 0, 0.5)", "least_direct_gap_eV": 5.95, "least_direct_gap_at": "zone-boundary point k = (0, 0, 0.5)", "band_gap_with_spin_orbit_eV": 5.78, "least_direct_gap_with_spin_orbit_eV": 5.92}, "ground_state": {"method": "r²SCAN", "program": "dft", "energy_above_hull_meV_per_atom": 0, "band_gap_eV": 4.72, "band_gap_with_spin_orbit_eV": 4.69, "magnetic_order": "none"}, "notes_on_the_results": {"on_the_method": {"known_error": "In our tests on 35 oxides of early transition metals to which it gave over 4 eV, HSE06's gap was always wider than the measured one, mostly an edge of absorption, by 1.0 eV on average."}}, "run_times": {"this_property": ["HSE06 single point with band energies, 2 runs (44 atoms): 22 s (12 k-points, bands at 1 k-point) and 46 s (18 k-points, bands at 6 k-points) on 16 vCPUs (AMD EPYC).", "HSE06+SOC single point with band energies (44 atoms, 12 k-points, bands at 1 k-point): 86 s on 32 vCPUs (AMD EPYC).", "Together these used 64 vCPU-minutes."]}}